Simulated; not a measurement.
{"material": "amorphous La₅₈Nb₄₂ oxide", "nominal_atomic_percent": {"La": 19.86, "Nb": 14.38, "O": 65.75}, "how_its_cells_were_made": "The learned potential PET-MAD-S 1.6 cooled 6 melts of about 99 atoms (starting temperature 3400 to 4300 K) at 75 to 94 K/ps, with its pressure corrected to DFT's, to 45% of their starting temperature, and then to 300 K in a few ps. VASP, in r²SCAN+rVV10 without spin, then relaxed each glass's atoms and volume at 0 K. Springs kept the hot anions from pairing. So fast a quench leaves more disorder than a real glass has, and the composition may really crystallise or unmix.", "cell": "Number 6 of 6. One cell's values scatter about the glass's.", "atoms_in_the_cell": {"La": 19, "Nb": 15, "O": 66}, "structure": {"method": "A learned potential's quench, last relaxed in r²SCAN+rVV10 by our DFT code.", "cubic_cell_side_angstrom": 11.389, "positions_angstrom": {"La": [[10.17, 2.73, 6.1], [9.79, 9.21, 0.06], [11.04, 11.16, 3.48], [1.7, 8.64, 1.64], [8.83, 5.83, 7.47], [10.37, 9.79, 7.78], [9.83, 6.53, 2.42], [4.43, 3.99, 5.84], [0.8, 5.58, 10.76], [9.62, 1.58, 9.92], [4.76, 5.77, 9.39], [4.23, 11.34, 8.31], [6.39, 8.0, 1.4], [7.1, 1.28, 3.4], [1.29, 0.39, 0.14], [1.56, 3.82, 3.19], [1.29, 5.67, 6.97], [5.12, 7.7, 6.13], [3.99, 10.93, 3.51]], "Nb": [[2.02, 1.67, 5.89], [4.32, 2.05, 0.02], [7.44, 0.1, 6.58], [6.94, 8.68, 9.14], [6.71, 0.12, 0.34], [6.68, 2.84, 8.77], [1.94, 9.64, 5.82], [9.94, 2.9, 1.89], [8.11, 9.1, 4.14], [2.31, 8.39, 9.3], [8.46, 5.18, 10.85], [1.82, 2.7, 8.95], [3.86, 5.92, 2.02], [7.28, 4.71, 4.19], [11.13, 7.62, 5.03]], "O": [[11.23, 7.37, 0.56], [8.43, 3.14, 8.25], [6.14, 5.72, 5.3], [6.16, 1.36, 7.66], [6.36, 10.15, 8.09], [10.73, 4.55, 7.3], [0.66, 1.98, 7.69], [10.48, 7.36, 6.83], [0.49, 2.83, 10.25], [2.09, 5.7, 1.5], [3.92, 8.78, 8.37], [6.36, 8.63, 4.0], [4.97, 3.28, 10.17], [7.4, 9.93, 10.91], [6.63, 7.24, 7.93], [10.63, 10.9, 10.01], [2.83, 10.8, 1.58], [8.74, 10.84, 3.7], [11.22, 8.31, 3.23], [8.72, 4.61, 5.38], [3.72, 9.22, 5.25], [8.81, 8.44, 9.16], [7.43, 5.92, 2.78], [0.1, 5.86, 4.42], [6.08, 3.24, 4.29], [8.25, 1.43, 5.53], [2.81, 2.56, 0.95], [1.78, 10.26, 3.97], [4.04, 7.75, 2.34], [3.72, 4.89, 3.57], [11.01, 4.45, 1.66], [5.7, 4.09, 7.76], [3.24, 2.29, 7.37], [0.03, 10.23, 1.37], [8.41, 3.26, 2.97], [8.21, 9.75, 6.11], [11.27, 9.61, 5.54], [0.37, 0.89, 5.5], [0.9, 7.19, 8.87], [1.86, 9.59, 10.61], [4.96, 0.3, 10.7], [9.88, 5.53, 9.76], [2.92, 11.36, 6.29], [7.07, 4.95, 9.69], [2.84, 1.34, 9.86], [8.19, 0.84, 1.19], [8.36, 6.77, 0.41], [1.65, 7.71, 5.66], [5.14, 5.62, 0.77], [3.77, 5.99, 7.02], [8.92, 3.54, 0.22], [7.21, 1.62, 10.22], [5.9, 7.81, 10.43], [10.95, 2.43, 3.49], [10.72, 1.48, 0.99], [1.69, 3.63, 5.58], [2.93, 7.02, 10.49], [6.02, 10.6, 1.86], [2.28, 4.53, 9.02], [8.99, 0.36, 7.83], [2.9, 1.78, 4.22], [6.08, 11.37, 5.21], [8.51, 8.65, 2.25], [9.1, 7.54, 4.62], [1.45, 9.69, 7.74], [5.59, 1.8, 1.36]]}}, "density": {"method": "The volume that VASP's r²SCAN+rVV10 gave after the learned potential's quench.", "known_error": "It was 4% from the measured density (root mean square) in 45 oxide glasses and dense films.", "g_per_cm3": 5.72}, "thermal_conductivity": {"method": "Calculated by the harmonic theory of Allen and Feldman, in r²SCAN+rVV10 without spin, by our plane-wave PAW DFT code. That relaxed the cell's atoms again at its volume, to 0.003 eV/Å, and found its force constants by perturbation theory, at 500 eV and Γ. They were interpolated to 4×4×4 wavevectors, with the long-ranged forces of the Born charges. A mode's diffusivity sums its couplings to the others by the heat flux, and we gave that sum's delta function a Gaussian's standard deviation of 0.93 meV, which is four spacings of the lower half of the modes. The modes have Bose–Einstein statistics, and the structure is frozen at every temperature. Anharmonicity, the long free paths of sound waves, any electrons' heat and a film's interfaces are left out.", "known_error": "It usually reads low, and it failed its check on films. For about 55 bulk oxide glasses at room temperature, it gave a median 0.8 of the measured value, and 0.65 to 1.1 for eight in ten. About a quarter of those were measured as diffusivities, which we multiplied by our own heat capacities. For 19 oxide and nitride films the median was 0.8 too, but that range was 0.5 to 1.6, and it predicted the changes between one laboratory's films no better than assuming none. In–Zn and In–Ga–Zn oxides read 0.45 to 0.75, and no oxide of Hf or Zr could be checked. Other temperatures are nearly unchecked, and the cold values can be much lower still, as Si₃N₄'s was at 100 K.", "cautions": ["Some of these results are doubtful; see the notes after them."], "at_300_k_w_per_m_k": 0.726, "along_x_y_and_z_at_300_k_w_per_m_k": [0.713, 0.722, 0.745], "by_temperature_w_per_m_k": {"100 K": 0.412, "150 K": 0.538, "200 K": 0.624, "250 K": 0.684, "300 K": 0.726, "400 K": 0.779, "500 K": 0.809, "600 K": 0.826}, "notes_on_the_results": {"cautions": ["In this cell, some interpolated modes away from Γ are imaginary, and are left out."]}}, "dielectric_response": {"method": "Perturbation theory in r²SCAN+rVV10 by our DFT code, on a shifted 2×2×2 mesh, with the ions' part from the harmonic modes at Γ. One soft mode can dominate that part in a cell.", "known_error": "These weren't themselves checked against measurements. In 356 oxide cells both constants were a median 2% above those of a method in VASP, whose static constant erred by about 25% against measured oxides. That one was 1.6 to 1.8 times too high for five of nine films with much La or Zr, and only 0.4 to 0.6 of the four highest measured constants, those of Nb₂O₅, SrTa₂O₆, LaLuO₃ and a bismuth borate.", "electronic_dielectric_constant": 4.39, "static_dielectric_constant": 29.9, "mean_born_charges_e": {"La": 4.35, "Nb": 5.34, "O": -2.47}}, "run_times": ["r²SCAN+rVV10 relaxation, perturbation theory with a field and Allen–Feldman sums in our DFT code (100 atoms): 653 s on 16 vCPUs (AMD EPYC)."]}